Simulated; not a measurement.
{"formula": "Rb3NpO4", "space_group": "P2/c", "property": "magnetic ordering temperature, exchange couplings and magnons", "method": {"name": "r²SCAN+U (U = 1 eV on Np) fit to collinear orders' energies, with a classical Monte Carlo", "program": "The DFT code and UppASD 6.0.2", "known_error": "Our tests had too few crystals with such spins to give its error."}, "notes": ["These values belong to the calculated collinear order, which may well not be the real one, and another order would have others.", "The couplings are from the energies of collinear orders, with the relaxed crystal held. 14 runs were made, in cells of up to 32 atoms. The k-meshes have 16 to 36 points.", "The Curie–Weiss temperature is much rougher than an ordering temperature, and can have the wrong sign where couplings compete.", "With the same couplings, quantum spins S would have mean-field and Curie–Weiss temperatures (S + 1)/S times as large as these classical ones.", "With a U the couplings and magnons may still be too strong. Classical spins order too low, which can hide that in the temperature.", "The remaining notes are on the crystal's structure and ground state.", "The ground state's moments on neptunium are the spins alone, without the orbital moments that spin–orbit coupling brings. The real moments on neptunium, and their order, may be quite different, or they may vanish.", "r²SCAN+U can choose the wrong magnetic order, or give one to a crystal that really has none."], "caution": "Some of these results are doubtful; see the notes after them.", "structure": {"cell": {"a": 6.871, "b": 7.746, "c": 6.376, "beta": 108.98}, "sites": [["Rb", "2e", 0, 0.1169, 0.25], ["Rb", "2e", 0, 0.6383, 0.25], ["Rb", "2f", 0.5, 0.3881, 0.25], ["Np", "2f", 0.5, 0.8924, 0.25], ["O", "4g", 0.3016, 0.2939, 0.5741], ["O", "4g", 0.3265, 0.084, 0.0172]], "relaxed_in": "r²SCAN+U (U = 1 eV on Np)", "starting_structure": "a calculated one from the Alexandria database"}, "values": {"curie_temperature_K": null}, "ground_state": {"method": "r²SCAN+U", "program": "dft", "energy_above_hull_meV_per_atom": 0, "magnetic_order": "ferromagnetic", "kind_of_order_is_decided_in_this_method": false}, "notes_on_the_results": {"notes": ["Because of the f moments of Np, none of the figures below is given as a value.", "They are fitted to E = −Σ J e·e over pairs of unit vectors, so a positive J favours parallel spins. There are 5 couplings, out to 6.9 Å, which take in those of longer bonds. Of the couplings, 1 is too small to tell from none, and taken as none. The fit misses the energies by 0.01 meV per spin, where those energies span 10 meV per spin. The spins are Np 2.0 μB, by the orders' net moments. Spin–orbit coupling is left out, and the functional describes the f moments of Np badly, so what follows may be far from the truth.", "The chief couplings in meV, each with the first atom's number of such neighbours: Np–Np +5.11 (2 at 3.60 Å), −0.11 (2 at 6.38 Å), −0.01 (2 at 6.87 Å), +0.01 (2 at 6.87 Å).", "All of one atom's couplings add up to: Np +9.99 meV.", "Cooled in UppASD, the model ends in another collinear order, 0.03 meV per spin below this order. That gain is 0.5% of the cooled state's energy. In that state the Np–Np pairs at 6.87 Å that are parallel in this order have a mean cosine of 0.00.", "In a classical Monte Carlo (UppASD) the cooled state orders at 3.8 K, against 39 K in mean field. That state isn't the collinear order that was calculated. Its couplings of over a twentieth of the strongest join the spins only into chains. The Monte Carlo's figure then rests on what little holds the order together, and on the shape of the sample that was simulated, so it isn't given as a value. Whether and where the real crystal orders would also depend on quantum fluctuations and on the anisotropy, which is left out. The Curie–Weiss temperature is +39 K for these classical spins.", "The remaining notes are on the crystal's structure and ground state.", "The magnetic order is undecided, since the lowest states are too close to rank with confidence."]}, "run_times": {"this_property": ["r²SCAN+U single point, 2 runs (16 atoms, 36 k-points, spin-polarised): 95 s to 1.7 min each on 4 vCPUs (Intel Xeon).", "r²SCAN+U single point, 12 runs (32 atoms, spin-polarised): from 20 s (18 k-points) to 80 s (24 k-points) on 16 vCPUs, summing to 10 min.", "UppASD, classical Heisenberg Monte Carlo temperature scan with the model's ground state (2 spins and 8 couplings per cell, supercells of some thousands of spins): 18 s on 16 vCPUs (Intel Xeon).", "Together these used 3.0 vCPU-hours."]}}